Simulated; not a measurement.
{"formula": "Hg2GeSiAs4", "space_group": "I-4", "property": "relaxed structure and formation energy", "method": {"name": "r²SCAN+rVV10", "program": "our DFT code", "known_error": "On compounds with a large volume per atom in our tests, it missed measured formation enthalpies by 0.06 eV per atom and volumes by 1.7% on average. Its competing phases and elements may have used any of our builds. Put on one zero, their energies agreed within 0.13 meV per atom in nine of ten, but about one magnetic run in fifty ended in another state."}, "notes": ["A learned potential took the relaxation's first steps, and DFT finished it. No distortion of lower symmetry was looked for, except any that an order of spins or orbitals brings, so the crystal may be unstable against one.", "The values with spin–orbit coupling rest on a further run, with no atom moved. All the others leave it out. In our tests on six compounds, our DFT code and VASP differed by 0.01 eV per atom on average in the coupling's effect on the formation energy.", "The hull is built from a list of measured and predicted phases of these elements, in the same method. Most of those were relaxed by a learned potential and then loosely by DFT, which in a few left the potential's cell as it was.", "A label such as Hg1 counts that element's sites, in the structure's order.", "Our list of phases has no other structure of this formula, so none was compared."], "caution": "Some of these results are doubtful; see the notes after them.", "values": {"formation_energy_eV_per_atom": -0.015, "energy_above_hull_meV_per_atom": 47, "cohesive_energy_eV_per_atom": 2.84, "band_gap_eV": 0.0, "states_at_fermi_level_per_eV_per_atom": 0.001, "unenhanced_sommerfeld_coefficient_mJ_per_K2_per_mol_of_atoms": 0.003, "density_g_per_cm3": 6.82, "volume_Å3_per_atom": 24.4, "magnetic_order": "none", "formation_energy_with_spin_orbit_eV_per_atom": -0.031, "band_gap_with_spin_orbit_eV": 0.0, "states_at_fermi_level_with_spin_orbit_per_eV_per_atom": 0.001, "dimensions_of_bonding": 3, "is_polar": false, "nearest_neighbours_Å": {"Si–As": 2.37, "Ge–As": 2.44, "Hg–As": 2.63}, "neighbours": {"Hg1": "4 As at 2.63 Å [HgAs₄ tetrahedron, angles 107 to 114°]", "Hg2": "4 As at 2.64 Å [HgAs₄ tetrahedron, angles 106 to 118°]", "Ge": "4 As at 2.44 Å [GeAs₄ tetrahedron]", "Si": "4 As at 2.37 Å [SiAs₄ tetrahedron]", "As": "1 Si at 2.37 Å, 1 Ge at 2.44 Å and 2 Hg at 2.63 and 2.64 Å"}, "lowest_mixture_of_other_formulas": [{"formula": "GeAs2", "space_group": "Pbam", "share_of_atoms": 0.375, "formation_energy_eV_per_atom": -0.059, "structure_is_from": "the Materials Project"}, {"formula": "SiAs2", "space_group": "Pbam", "share_of_atoms": 0.375, "formation_energy_eV_per_atom": -0.104, "structure_is_from": "the Materials Project"}, {"formula": "Hg", "share_of_atoms": 0.25}], "energy_above_that_mixture_meV_per_atom": 47}, "structure": {"cell": {"a": 5.916, "c": 11.156}, "sites": [["Hg", "2a", 0, 0, 0], ["Hg", "2c", 0, 0.5, 0.25], ["Ge", "2b", 0, 0, 0.5], ["Si", "2d", 0, 0.5, 0.75], ["As", "8g", 0.2171, 0.2558, 0.6277]], "relaxed_in": "r²SCAN+rVV10", "before_relaxation": {"source": "a calculated one from the Open Quantum Materials Database", "space_group": "I-4", "cell": {"a": 6.023, "c": 11.366}, "sites": [["Hg", "2a", 0, 0, 0], ["Hg", "2c", 0, 0.5, 0.25], ["Ge", "2b", 0, 0, 0.5], ["Si", "2d", 0, 0.5, 0.75], ["As", "8g", 0.2172, 0.2565, 0.6282]]}}, "notes_on_the_results": {"notes": ["The states at the Fermi level are averaged over about 0.1 eV. The mesh of k-points doesn't resolve so few, so they and the Sommerfeld coefficient are only rough.", "Through its 4 As, each Hg shares corners with 4 Hg (Hg–As–Hg 101°), 4 Ge and 4 Si. Through its 4 As, Ge shares corners with 8 Hg and 4 Si. Through its 4 As, Si shares corners with 8 Hg and 4 Ge.", "The formation energy is relative to solid Hg, diamond Ge, diamond Si and grey As.", "No moments survive from a start with parallel spins.", "Any gap is under 0.05 eV, as the valence and conduction bands touch or nearly do. They are at most 0.02 eV apart.", "With spin–orbit coupling any gap is at most 0.04 eV.", "Its bands, in r²SCAN+rVV10, touch or overlap only slightly, and that functional can close a real gap."]}, "run_times": {"relaxation_and_ground_state": ["The learned potential PET-MAD, first guess at the structure, which DFT may not use (8 atoms): 12 s on 4 vCPUs (Intel Xeon).", "Our DFT code, r²SCAN+rVV10 single point, 5 runs (8 atoms): from 5 s (75 k-points, light settings) to 38 s (256 k-points) on 4 vCPUs, summing to 87 s.", "Our DFT code, r²SCAN+rVV10 relaxation (8 atoms, 5×5×5 k-mesh, 5 steps): 8 s on 16 vCPUs (AMD EPYC).", "Our DFT code, r²SCAN+rVV10 single point with band energies, 2 runs (8 atoms, 128 k-points): 11 s (bands at 98 k-points) and 25 s (bands at 545 k-points) on 16 vCPUs (AMD EPYC).", "Our DFT code, r²SCAN+rVV10 single point with band energies, 3 runs (8 atoms, 128 k-points): from 9 s (bands at 18 k-points) to 21 s (bands at 9 k-points) on 4 vCPUs, summing to 49 s.", "Our DFT code, r²SCAN+rVV10 single point with density of states (8 atoms, 5×5×5 k-mesh, 10×10×10 k-mesh for the density of states): 13 s on 16 vCPUs (AMD EPYC).", "Our DFT code, r²SCAN+rVV10+SOC single point with density of states (8 atoms, 5×5×5 k-mesh, 10×10×10 k-mesh for the density of states): 78 s on 16 vCPUs (AMD EPYC).", "Our DFT code, r²SCAN+rVV10+SOC single point with band energies (8 atoms, 5×5×5 k-mesh, bands at 10 k-points): 12 s on 16 vCPUs (AMD EPYC).", "Together these used 49 vCPU-minutes."]}}